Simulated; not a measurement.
{"fragment": "SiH3SiH2SiH2", "formula": "Si3H7", "covered_by": "iPr-dad*, 1 in the cell, or 0.6 a nm²", "abbreviations": {"iPr-dad": "1,4-diisopropyl-1,4-diazabutadiene, C8H16N2"}, "face": "CoSi(100)", "about": "Part of a network of reactions for the thermal atomic layer deposition of CoSi on itself. The slab was cut from the crystal at rev-vdW-DF2's lattice (a = 4.419 Å), and is 7.5 Å thick, with its lowest 50% of atoms held and Co and Si outermost. In rev-vdW-DF2 it had the lowest surface energy, by only 1 to 3%, of 29 endings of 6 low-index faces that aren't polar, each in its smallest cell, at chemical potentials midway between those of the film's equilibria with its two neighbouring solids. In rev-vdW-DF2's tests of this slab with Cl, CO and an adatom, a finer k-mesh than the energies' moved an energy of adsorption by up to 0.008 eV (0.5%), a wider cell (where the site was the same) by 0.005 eV (0.3%), and more held layers by 0.01 eV (0.7%), where the percentages are of those energies' mean size. The clean slab has no moment in rev-vdW-DF2, but r²SCAN+rVV10 has a magnetic state that is 20 meV an atom lower, which isn't used.", "method": "Plane-wave PAW DFT in our DFT code. rev-vdW-DF2 made the structures and vibrations, from starts that learned potentials proposed, and r²SCAN+rVV10, optB88-vdW and RPBE are single points on those structures. optB88-vdW is close kin to rev-vdW-DF2, so their agreement shows little. RPBE has no dispersion, so it binds large fragments too weakly, to the slab and to each other. A star marks what is adsorbed. Energies are electronic, with no zero-point energy unless they say so. PET-MAD ran with D3 dispersion. The slab is Co64Si64, with its lowest 64 atoms held, in a cell of 1.56 nm² by 25 Å, with a dipole correction. Its k-mesh is 2×2 shifted for structures and 2×2 shifted for energies, which are extrapolated from a Gaussian smearing of 0.2 eV. Each energy had a search for lower electronic states. rev-vdW-DF2's also tested for a magnet, and the other methods have spin only where it found one. In a bond or a structure the slab's atoms are marked (s) and the layer's (l), and z is from the slab's highest atom under the layer alone. Atoms count as bonded within 1.22 times the sum of their covalent radii plus 0.1 Å, and hollows of different stacking aren't told apart. Wavenumbers are with the slab held still, so by the reduced mass the stretch of a bond to one of its atoms is too low, by up to about half where that atom is much the lighter. The layer is held still too, so the stretch of a heavy atom's bond to one of its light atoms can be several times too low. The layer's copies are spectators, and whatever the equation names is added to them. Every structure has that same count, which stay whole on the slab but are arranged anew, and its energy is taken against the layer alone, as its own search arranged it, which needn't be the lowest way. What is added can squeeze the spectators into the rest of a small cell, which can cost more than on a wide face at this coverage. Only a metal atom that is added, bare or in a complex, may bond to spectators, and not if one of its ligands is their like. Any other bond to one counts as another species, and so as another step. Whether such a layer would form, or last at a process's temperature, isn't tested here.", "the_layer_alone_in_rev-vdW-DF2": {"copies_by_their_bonds": {"C to 1 Co; C to 1 Co and 1 Si; N to 1 Co and 1 Si; N to 1 Si": 1}}, "known_errors": ["Against 9 binding energies of H, O and small molecules on Ru, Rh and Ir, derived from measurements, the mean absolute error was 0.33 eV (29% of the mean size) in rev-vdW-DF2, 0.49 (43%) in r²SCAN+rVV10, 0.33 (29%) in optB88-vdW and 0.29 (25%) in RPBE. In rev-vdW-DF2, all of them were too strong. RPBE's error is mostly that of NH₃ and two alkanes, which it binds too weakly or not at all. In rev-vdW-DF2, 7 differences between them of over 0.2 eV (0.61 on average) were 25% off, and 100% had the right sign. So rev-vdW-DF2 missed our pass mark (0.2 eV and 25%, with differences under 50% off and 85% right in sign). Trends between faces are barely tested. No measured case had a halogen, a precursor or a large ligand, or was on Mo or a compound.", "That check is of clean faces. Among spectators only two values were checked, water's binding among O on Ru and CO's barrier to burning among O on Rh (with 0.44 of a layer, against the measured 0.5), and the mean absolute error was 0.18 eV (20% of the mean size) in rev-vdW-DF2, 0.33 (37%) in r²SCAN+rVV10, 0.18 (21%) in optB88-vdW and 0.27 (30%) in RPBE. These are too few for a pass.", "A lower arrangement may exist. A fragment that is no step's reactant has seldom had such a start.", "Of 161 random states and tops on covered faces, a search twice as long from another seed found one lower by over 0.1 eV for 29 (18%), by 1.12 eV at most, and only a higher one for 25. It found one for 1 of the 2 that had none.", "In 14 random cases with no spin in the narrower cells, VASP's r²SCAN+rVV10 gave the saddles' heights over their two ends within 0.008 eV of this program's on average (1.0% of their mean size), and 0.04 eV at worst."], "search": "The learned potential PET-MAD relaxed 72 starts, and then 32 changes to the lowest. Some were set aside, as it broke up (20 starts). Another learned potential relaxed the lowest again. DFT relaxed 4 of the proposed structures.", "reaction": "3 SiH4(g) → SiH3SiH2SiH2* + 2.5 H2(g)", "its_energy_eV": {"covered": {"rev-vdW-DF2": -3.5, "r²SCAN+rVV10": -4.03, "optB88-vdW": -3.05, "RPBE": -1.8, "range": "2.23 eV, 72% of their mean size (0.98 eV without RPBE)", "signs": "agree"}}, "in_rev-vdW-DF2": {"bonded": "Si to 2 Co and 2 Si; H to 1 Co (×3); Si to 1 Co and 1 Si (×2)", "bonds_to_the_slab_Å": {"Si1–Co(s)": [2.26, 2.37], "Si1–Si(s)": [2.71, 2.85], "H2–Co(s)": [1.58], "Si4–Co(s)": [2.27], "Si4–Si(s)": [2.44], "H6–Co(s)": [1.53], "Si7–Co(s)": [2.28], "Si7–Si(s)": [2.46], "H8–Co(s)": [1.54]}, "own_bonds_Å": {"Si1–H2": 1.75, "Si1–H3": 1.5, "Si1–Si4": 2.37, "Si4–H5": 1.51, "Si4–H6": 1.83, "Si4–Si7": 2.65, "Si7–H8": 1.76, "Si7–H9": 1.5, "Si7–H10": 1.5}, "bader_charge_e": -0.05, "bader_charges_e": {"Si1": 1.16, "Si4": 0.84, "Si7": 1.6}, "work_function_eV": {"the_layer_alone": 3.91, "with_it": 3.96}, "wavenumbers_cm-1": "119 161 178 205 245 280 293 315 320 393 418 443 465 481 590 613 626 665 673 880 886 928 965 1626 1743 1800 2047 2061 2094 2111", "moment_of_the_cell_μB": {"the_layer_alone": 0.19, "with_it": 0}, "to_the_nearest_spectators_Å": ["H6–H(l) 2.00"], "structure_Å": "Si1 0.00 0.00 1.44; H2 -1.71 0.33 1.58; H3 0.15 -0.99 2.56; Si4 1.29 1.93 1.91; H5 1.48 2.35 3.34; H6 1.71 3.64 1.43; Si7 3.65 0.73 2.02; H8 5.11 -0.07 1.44; H9 4.28 1.93 2.65; H10 3.31 -0.28 3.08; Co(s) 0.77 -0.49 -0.75; Si(s) -0.31 1.75 -0.78; Si(s) -0.87 -2.09 -0.06; Co(s) -1.75 0.12 0.01; Si(s) 2.40 1.04 -0.08; Co(s) 1.35 3.18 0.02; Co(s) 4.52 0.05 0.02; H(l) 1.17 5.54 1.75"}, "notes": ["So that value says nothing of the layer's effect, and isn't given."], "doubts": ["Some of these results are doubtful; see the notes after them."], "notes_on_the_results": {"doubts": ["In rev-vdW-DF2 1 of 4 starts of SiH3SiH2SiH2* didn't stay as they were. The lowest of those became SiH3SiHSiH2* + H*, 0.08 eV above the given state, which may be short-lived.", "The layer alone has a moment, but r²SCAN+rVV10 would make the whole slab a magnet. So that method ran without spin, and its energy includes rev-vdW-DF2's change with spin, of -0.00 eV."]}, "run_times": ["a search for a fragment's layers with the learned potential PET-MAD (284 atoms): 8,229 s on 16 vCPUs (AMD EPYC).", "anneals by molecular dynamics, and relaxations with a learned potential, and not DFT (154 atoms): 117 s on one shared H100.", "relaxations with a learned potential, and not DFT, 2 runs (154 to 164 atoms): 2 to 3 s each on one shared H100.", "rev-vdW-DF2 relaxation of a slab in our DFT code, 9 runs (154 to 164 atoms): 217 to 691 s each on 16 vCPUs (AMD EPYC, Intel Xeon).", "rev-vdW-DF2 single point on a slab in our DFT code, with a search for lower electronic states, 4 runs (154 to 164 atoms): 78 to 3,207 s each on 16 vCPUs (AMD EPYC, Intel Xeon).", "a search for a fragment's poses with the learned potential PET-MAD (138 atoms): 990 s on 16 vCPUs (AMD EPYC).", "a search for a fragment's poses among spectators with the learned potential PET-MAD (164 atoms): 812 s on 16 vCPUs (Intel Xeon).", "r²SCAN+rVV10 single point on a slab in our DFT code, with a search for lower electronic states, 2 runs (154 to 164 atoms): 317 to 333 s each on 16 vCPUs (Intel Xeon).", "optB88-vdW single point on a slab in our DFT code, with a search for lower electronic states, 2 runs (154 to 164 atoms): 52 to 1,054 s each on 16 vCPUs (AMD EPYC, Intel Xeon).", "RPBE single point on a slab in our DFT code, with a search for lower electronic states, 2 runs (154 to 164 atoms): 94 to 1,480 s each on 16 vCPUs (Intel Xeon).", "rev-vdW-DF2 force constants of an adsorbate by finite differences in our DFT code, 2 runs (164 atoms): 1,511 to 2,140 s each on 16 vCPUs (Intel Xeon)."]}